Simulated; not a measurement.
{"what": "the O 1s and Ga 2p XPS lines at a defect", "defect": "interstitial O", "place": "5.3 Å into the amorphous InGaZnO₄ from interface 2, amorphous InGaZnO₄ over amorphous Al₂O₃", "stack": "amorphous Al₂O₃ on amorphous InGaZnO₄", "series": ["XPS lines: interstitial O in a stack of amorphous Al₂O₃ on amorphous InGaZnO₄, by its depth at interface 1, amorphous InGaZnO₄ under amorphous Al₂O₃"], "model": "The clean cell has 270 atoms and is 11.0 × 11.0 Å in the plane. It repeats 14 Å of amorphous InGaZnO₄ and 11 Å of amorphous Al₂O₃, with no vacuum. The periodic stack has 14 Å of amorphous InGaZnO₄ and 11 Å of amorphous Al₂O₃, with two abrupt interfaces and no hydrogen. Both glasses were melted and quenched together, with walls to keep their cations from mixing, on the learned potential NEP89, and then annealed on the learned potential PET-MAD, while a restraint kept the layers from polarising along the normal. This one was chosen from 8 that r²SCAN relaxed, by their energies, gaps, built-in fields and odd coordinations. r²SCAN aged it by keeping whichever of 630 local disturbances lowered it, and relaxed its atoms and its period at a fixed area. The disorder of so small a cell leaves a built-in field of about 0.4 V/nm in the amorphous InGaZnO₄, in r²SCAN. It is one model of many possible local structures.", "method": "XPS binding energies by ΔSCF in VASP 6.6.1, with plane waves to 420 eV and PAW potentials, in the screened hybrid HSE06, the meta-GGA r²SCAN and the GGA PBEsol, each self-consistent. A binding energy is the total energy with one core electron taken from one atom, less the ground state's, with the atoms held. The valence electrons relax about the hole. The hole is spherical and has no spin, and the other core electrons are frozen, so there are no multiplets, spin–orbit splittings, satellites or widths. The structures were relaxed beforehand in our DFT code's HSE06. The runs have the one k-point (¼, ¼, ¼). The electron leaves the cell, and the hole's periodic images are removed by this study's own solution of Komsa and Pasquarello's model, with the layers' calculated optical permittivities. That leaves a lone hole at its nearest interface, with the thick layer on each side going on for ever, and with any layer of under 8.5 Å between them as it is. No layer has free carriers. The defect has the lowest form that a search found near its site, from starts that were built by rule or proposed by learned potentials. It's named as it was built, and its bonds show what it became. Only a few of the added and near atoms have a hole. Most near ones were picked for a bond to an added atom or for the largest change of their potential in our DFT code, so they aren't typical. Each charge has the spin that a search for lower electronic states found in our DFT code, and keeps it with the hole. Of the charges that stayed at the defect, those given are up to three that HSE06 has lowest as the Fermi level crosses the upper half of the gap of amorphous InGaZnO₄, with the one at its top, and the neutral one of a bare O vacancy. None under −4 was tried, and those over +4 only for some impurities and added protons. The defect's own images are removed by that model too, with static permittivities, and its cell is lined up with the clean stack at the far atoms. The PAW files are Al_GW, Ga_d, In_d, O and Zn. VASP's warning from BRMIX comes once, as a charged cell's run starts from neutral atoms' densities, and is harmless there. Where mixing didn't settle, a run went on by direct minimisation, and any error from FEXCP is that first try's.", "known_errors": "Against measurements, this study's HSE06 values (r²SCAN's at metals) were off on average by 0.32 eV (28.4%) in 55 shifts of atoms at interfaces or defects (with the right sign in 50 of the 51 of 0.3 eV or more), 0.33 eV (12.1%) in 16 shifts between layers (with the right sign in 16 of the 16 of 0.3 eV or more) and 0.42 eV (42% of a typical shift of 1 eV) in 38 lines counted from another element's or from a metal's Fermi level. Our marks are 25% with nine right signs in ten for each of the first two groups, and 0.5 eV for the third. By those, the first misses. Without GeO₂'s values, whose miss led us to change Ge's PAW file, the first group was 0.29 eV (26.6%) off, and the first misses. 49 more measured values have no calculated one. A measured peak's assignment to a bonding is itself often inferred, and some were measured on another shell, as Ga's and Ge's 3d. Of the shifts in the first two groups, O's 12 were 0.50 eV (32.1%) off; Ga's 6 were 0.39 eV (55%) off, too small. As a test of the frozen core, HSE06's shifts between gas molecules were set against all-electron ΔSCF in PySCF: O 1s was, on average over 15 shifts, 0.02 eV (1%) off; Ga 2p was, on average over 2 shifts, 0.08 eV (5%) too large. In r²SCAN, a cell of twice the area moved six shifts in three clean stacks by up to 0.04 eV (4% of a shift of 1 eV), and a 4 × 4 mesh of k-points by up to 0.01. A shift between two layers includes this model's interface dipole. Its error can only be judged from the band offsets, which have the functional's own error too. In our DFT code's HSE06 its barrier for holes from amorphous InGaZnO₄ into amorphous Al₂O₃, as a mean over its interfaces, is 1.21 eV (127%) under one laboratory's measurement, and has the opposite sign, so which side's band edge is the higher is probably wrong here. Over this study's defects the size checks average 0.02, 0.03 and 0.07 eV at charges 0, ±1 and ±2 (about 9, 3 and 6% of the initial-state changes), though far-reaching forms have none. At ±3 and ±4, where few have one, the correction for the defect's images averages 0.4 eV (25%). No higher charge has one, so those are the least sure. ", "notes": ["With the defect in charge +1, 6 bonds beyond the defect's own atoms have formed or broken, so the changes include a rearrangement of the stack.", "With the defect in charge 0, 5 bonds beyond the defect's own atoms have formed or broken, so the changes include a rearrangement of the stack.", "With the defect in charge −2, 8 bonds beyond the defect's own atoms have formed or broken, so the changes include a rearrangement of the stack.", "An unpaired electron splits the lines of the atoms that it lies on, and the values are of the mean.", "No value is given where it wasn't run, as r²SCAN's hole had drawn electrons into an empty level. That is so in HSE06 for O271 in charge +1 and O243 in charge +1.", "No value is given where the hole pulls an empty level under the filled ones, and draws electrons into it, which sudden photoemission need not do. That is so in r²SCAN and PBEsol for O271 in charge +1, O243 in charge +1 and Ga17 in charge +1."], "conventions": "A shift is positive where the binding energy is higher, and counts from a layer's mean line in the clean stack: O 1s and Ga 2p from that of the amorphous InGaZnO₄ and O 1s from that of the amorphous Al₂O₃. A mean line is that of the layer's regular inner atoms, with their mean initial state and the mean screening of up to three of them. A shift's initial-state part is that of the core's Kohn–Sham level in the ground state, and its final-state part is the rest, which comes from how the hole is screened. Where both layers have an element, each atom's shift counts from the layer in which it lies. No shift between the two layers is given, since this model's interface dipole is probably far from a real stack's. Each binding energy is calculated as a difference from the same line in a gas, and put on an absolute scale by the measured O 1s at 539.9 eV in H₂O (as given in Huang, J. Chem. Theory Comput., 20, 7990, 2024). A shift uses no measured value. The valence edge of amorphous InGaZnO₄ is its bulk's, at the layer's middle in the clean stack, in each functional's own bands, and a crystal's includes spin–orbit coupling. Its distance from this cell's last filled level is our DFT code's, with r²SCAN's for PBEsol. A measurement from the Fermi level is higher by that level's height over the edge. An IAO charge is an atom's charge in our DFT code's intrinsic atomic orbitals, in HSE06, without the hole. Atoms keep their numbers in the clean stack. A depth counts from the plane that divides two layers, which an interface's own atoms can lie on either side of. Interface 1 is amorphous InGaZnO₄ under amorphous Al₂O₃. Interface 2 is amorphous InGaZnO₄ over amorphous Al₂O₃. Added atoms follow the last. A change is an atom's binding energy with the defect, less its own in the clean stack. Places in Å count from the defect's centre, with z across the layers. In the model of the images the defect is three Gaussian charges of either sign, at that centre and 4 Å above and below it, which add up to its own and are fitted to the far atoms' levels. A size check is what a cell of twice the area, relaxed again, would add to a line's initial-state part, going by the potential at that atom in our DFT code's HSE06. The values don't include it.", "mean_lines_of_the_clean_stack": [{"line": "Ga 2p", "layer": "amorphous InGaZnO₄", "inner_atoms": 11, "of_which_a_hole_counts_in_the_mean": 3, "shift_eV": "the zero", "Ga 2p binding energy from the valence edge of amorphous InGaZnO₄, less that of gaseous GaCl₃ from the vacuum, eV": {"HSE06": -11.14, "r²SCAN": -10.37, "PBEsol": -10.1}, "standard_deviation_of_their_initial_state_shifts_in_PBEsol_eV": 0.19, "slope_of_the_layer's_initial_state_shifts_along_z_in_PBEsol_eV_per_nm": -0.08, "part of the line that is screening by the other layers, in the continuum model, eV": 0.04}, {"line": "O 1s", "layer": "amorphous InGaZnO₄", "inner_atoms": 45, "of_which_a_hole_counts_in_the_mean": 3, "shift_eV": "the zero", "O 1s binding energy from the valence edge of amorphous InGaZnO₄, eV": {"HSE06": 527.74, "r²SCAN": 528.57, "PBEsol": 528.93}, "standard_deviation_of_their_initial_state_shifts_in_PBEsol_eV": 0.34, "slope_of_the_layer's_initial_state_shifts_along_z_in_PBEsol_eV_per_nm": -0.08, "part of the line that is screening by the other layers, in the continuum model, eV": 0.02}, {"line": "O 1s", "layer": "amorphous Al₂O₃", "inner_atoms": 40, "of_which_a_hole_counts_in_the_mean": 3, "shift_eV": "the zero", "standard_deviation_of_their_initial_state_shifts_in_PBEsol_eV": 0.42, "slope_of_the_layer's_initial_state_shifts_along_z_in_PBEsol_eV_per_nm": 0.22, "part of the line that is screening by the other layers, in the continuum model, eV": -0.05}], "the_same_atoms_in_the_clean_stack": [{"atom": "O243", "place": "5.5 Å into the amorphous InGaZnO₄ from interface 2", "bonds_angstrom": {"Ga17": 1.862, "Zn58": 1.996, "In33": 2.262, "Zn50": 2.276}, "iao_charge": -1.01, "O 1s shift, eV": {"HSE06": -0.18, "r²SCAN": -0.18, "PBEsol": -0.16}, "parts_of_PBEsol's_shift_eV": {"initial_state": -0.2, "final_state": 0.04}}, {"atom": "Ga17", "place": "5.5 Å into the amorphous InGaZnO₄ from interface 2", "bonds_angstrom": {"O64": 1.81, "O243": 1.862, "O95": 1.902, "O238": 1.98, "O131": 2.269}, "iao_charge": 1.06, "Ga 2p shift, eV": {"HSE06": -0.09, "r²SCAN": -0.09, "PBEsol": -0.09}, "parts_of_PBEsol's_shift_eV": {"initial_state": -0.08, "final_state": -0.01}}], "with_the_defect": [{"charge": "+1", "net_spin_moment_mu_B": 1, "hirshfeld_spins_in_dft's_HSE06": {"O243": 0.46, "O271": 0.42}, "place": "5.5 Å into the amorphous InGaZnO₄ from interface 2", "new_bonds_angstrom": {"Ga17–O271": 1.95, "Zn58–O257": 2.05, "O82–Al176": 2.18, "O243–O271": 1.31}, "broken_bonds_angstrom": {"Ga17–O243": 2.6, "In33–O243": 3.02, "Zn58–O243": 2.44, "O82–Al149": 2.57}, "atoms_with_a_hole": [{"atom": "O271", "which": "added", "place": "5.5 Å into the amorphous InGaZnO₄ from interface 2", "bonds_angstrom": {"O243": 1.305, "Ga17": 1.955}, "bond_angles_degrees": [104], "iao_charge": -0.2, "size_check_eV": 0.07}, {"atom": "O243", "which": "bonded to the added O", "place": "5.4 Å into the amorphous InGaZnO₄ from interface 2", "bonds_angstrom": {"O271": 1.305}, "iao_charge": -0.29, "size_check_eV": 0.08}, {"atom": "Ga17", "which": "bonded to the added O", "place": "5.4 Å into the amorphous InGaZnO₄ from interface 2", "bonds_angstrom": {"O64": 1.778, "O95": 1.837, "O238": 1.908, "O271": 1.955}, "iao_charge": 1.11, "Ga 2p shift, eV": {"HSE06": 0.51}, "change_eV": {"HSE06": 0.6}, "size_check_eV": 0.03}], "near_atoms_angstrom": {"O271": [0.0, 0.0, 0.0], "O243": [-0.85, 0.99, -0.08], "Ga17": [-1.12, -1.6, -0.09], "In33": [2.08, 1.32, 0.59], "O131": [0.64, -1.78, -1.7], "O75": [0.84, 0.93, 2.24], "O238": [-1.97, -0.99, -1.69], "Zn50": [-0.93, 1.96, 2.07], "O95": [-2.52, -1.35, 1.07], "Zn45": [2.28, -0.84, -1.94], "O64": [-0.3, -3.13, 0.29], "Zn58": [-2.06, 1.04, -2.19], "O247": [2.82, 0.86, -1.27], "O121": [-0.18, 1.82, -2.65], "O67": [1.35, 3.13, -0.34], "O242": [3.01, -0.9, 1.38], "Ga19": [-0.69, -1.61, -2.95]}, "PBEsol's initial-state changes of the near atoms' lines, with no hole, eV": {"O243 1s": 2.59, "Ga17 2p": 0.52, "In33 3d": 0.27, "O131 1s": 0.21, "O75 1s": 0.35, "O238 1s": 0.45, "Zn50 2p": 0.45, "O95 1s": 0.36, "Zn45 2p": 0.22, "O64 1s": 0.27, "Zn58 2p": 0.34, "O247 1s": 0.24, "O121 1s": 0.08, "O67 1s": 0.01, "O242 1s": 0.25, "Ga19 2p": 0.26}}, {"charge": "0", "net_spin_moment_mu_B": 0, "place": "5.3 Å into the amorphous InGaZnO₄ from interface 2", "new_bonds_angstrom": {"Ga17–O271": 1.87, "In33–O271": 2.29, "Zn58–O257": 2.24, "O82–Al176": 2.17, "O243–O271": 1.45}, "broken_bonds_angstrom": {"Ga17–O243": 2.57, "In33–O243": 2.89, "O82–Al149": 2.57}, "atoms_with_a_hole": [{"atom": "O271", "which": "added", "place": "5.3 Å into the amorphous InGaZnO₄ from interface 2", "bonds_angstrom": {"O243": 1.446, "Ga17": 1.872, "In33": 2.29}, "bond_angles_degrees": [99, 101, 149], "iao_charge": -0.45, "O 1s shift, eV": {"HSE06": 1.72, "r²SCAN": 1.65, "PBEsol": 1.61}, "parts_of_PBEsol's_shift_eV": {"initial_state": 1.19, "final_state": 0.42}, "size_check_eV": 0.03}, {"atom": "O243", "which": "bonded to the added O", "place": "5.4 Å into the amorphous InGaZnO₄ from interface 2", "bonds_angstrom": {"O271": 1.446, "Zn50": 2.147, "Zn58": 2.166}, "bond_angles_degrees": [102, 110, 146], "iao_charge": -0.61, "O 1s shift, eV": {"HSE06": 1.37, "r²SCAN": 1.32, "PBEsol": 1.26}, "parts_of_PBEsol's_shift_eV": {"initial_state": 0.92, "final_state": 0.34}, "change_eV": {"HSE06": 1.56, "r²SCAN": 1.49, "PBEsol": 1.42}, "parts_of_PBEsol's_change_eV": {"initial_state": 1.13, "final_state": 0.29}, "size_check_eV": 0.03}, {"atom": "Ga17", "which": "bonded to the added O", "place": "5.4 Å into the amorphous InGaZnO₄ from interface 2", "bonds_angstrom": {"O64": 1.797, "O95": 1.868, "O271": 1.872, "O238": 1.935}, "iao_charge": 1.11, "Ga 2p shift, eV": {"HSE06": 0.03, "r²SCAN": 0.02, "PBEsol": 0.01}, "parts_of_PBEsol's_shift_eV": {"initial_state": 0.03, "final_state": -0.02}, "change_eV": {"HSE06": 0.12, "r²SCAN": 0.11, "PBEsol": 0.1}, "parts_of_PBEsol's_change_eV": {"initial_state": 0.1, "final_state": 0.0}, "size_check_eV": 0.01}], "near_atoms_angstrom": {"O271": [0.0, 0.0, 0.0], "O243": [-1.0, 1.03, 0.12], "Ga17": [-1.06, -1.54, 0.13], "In33": [1.82, 1.19, 0.72], "O131": [0.56, -1.96, -1.59], "O75": [0.73, 0.75, 2.46], "O238": [-2.05, -1.11, -1.48], "Zn58": [-2.01, 0.93, -1.79], "Zn45": [2.15, -0.94, -1.76], "Zn50": [-1.07, 1.77, 2.14], "O247": [2.74, 0.75, -1.08], "O121": [-0.24, 1.74, -2.51], "O95": [-2.53, -1.41, 1.27], "O64": [-0.31, -3.12, 0.52], "O67": [1.24, 3.05, -0.18], "Ga19": [-0.83, -1.75, -2.76], "In34": [-0.69, 3.33, -0.89]}, "PBEsol's initial-state changes of the near atoms' lines, with no hole, eV": {"O243 1s": 1.13, "Ga17 2p": 0.1, "In33 3d": -0.04, "O131 1s": -0.15, "O75 1s": -0.02, "O238 1s": 0.18, "Zn58 2p": -0.22, "Zn45 2p": 0.01, "Zn50 2p": -0.26, "O247 1s": 0.01, "O121 1s": -0.31, "O95 1s": 0.13, "O64 1s": -0.01, "O67 1s": -0.2, "Ga19 2p": -0.03, "In34 3d": -0.26}}, {"charge": "−2", "net_spin_moment_mu_B": 0, "place": "6.4 Å into the amorphous InGaZnO₄ from interface 2", "new_bonds_angstrom": {"Ga17–O271": 1.88, "In29–O203": 2.48, "In29–O271": 2.16, "In35–O64": 2.33, "In36–O271": 2.15, "Zn44–O104": 2.17, "O82–Al176": 2.08}, "broken_bonds_angstrom": {"In29–O104": 3.22, "In36–O70": 2.75, "Zn60–O68": 2.71, "O82–Al149": 2.68}, "atoms_with_a_hole": [{"atom": "O271", "which": "added", "place": "6.4 Å into the amorphous InGaZnO₄ from interface 2", "bonds_angstrom": {"Ga17": 1.875, "In36": 2.147, "In29": 2.161}, "bond_angles_degrees": [96, 98, 127], "iao_charge": -0.83, "O 1s shift, eV": {"HSE06": -1.42, "r²SCAN": -1.4, "PBEsol": -1.3}, "parts_of_PBEsol's_shift_eV": {"initial_state": -1.38, "final_state": 0.08}, "size_check_eV": -0.03}, {"atom": "O243", "which": "2.9 Å from the defect's centre", "place": "5.4 Å into the amorphous InGaZnO₄ from interface 2", "bonds_angstrom": {"Zn58": 1.948, "Ga17": 1.971, "In33": 2.208}, "bond_angles_degrees": [97, 118, 130], "iao_charge": -1.04, "O 1s shift, eV": {"HSE06": -1.16, "r²SCAN": -1.12, "PBEsol": -1.04}, "parts_of_PBEsol's_shift_eV": {"initial_state": -1.02, "final_state": -0.02}, "change_eV": {"HSE06": -0.98, "r²SCAN": -0.94, "PBEsol": -0.88}, "parts_of_PBEsol's_change_eV": {"initial_state": -0.82, "final_state": -0.06}, "size_check_eV": 0.0}, {"atom": "Ga17", "which": "bonded to the added O", "place": "5.4 Å into the amorphous InGaZnO₄ from interface 2", "bonds_angstrom": {"O271": 1.875, "O95": 1.964, "O243": 1.971, "O64": 2.045, "O238": 2.101, "O131": 2.112}, "iao_charge": 1.03, "Ga 2p shift, eV": {"HSE06": -1.0, "r²SCAN": -0.99, "PBEsol": -0.93}, "parts_of_PBEsol's_shift_eV": {"initial_state": -0.99, "final_state": 0.06}, "change_eV": {"HSE06": -0.91, "r²SCAN": -0.9, "PBEsol": -0.85}, "parts_of_PBEsol's_change_eV": {"initial_state": -0.91, "final_state": 0.06}, "size_check_eV": -0.01}], "near_atoms_angstrom": {"O271": [0.0, 0.0, 0.0], "Ga17": [-1.5, 0.55, -0.99], "In36": [0.64, 0.78, 1.89], "In29": [-0.86, -1.85, 0.71], "In37": [2.23, -1.15, 0.02], "O261": [1.12, -1.39, 1.81], "O64": [-1.76, -1.46, -1.28], "O131": [-0.22, 0.29, -2.65], "O245": [-1.28, 0.05, 2.37], "O242": [2.56, 0.87, 0.68], "O203": [0.98, -2.61, -0.78], "O243": [-1.2, 2.5, -0.96], "O75": [0.02, 2.75, 1.36], "O95": [-3.06, 0.65, 0.21], "In22": [-0.04, -1.9, -2.51], "O100": [2.73, -0.32, -1.94], "In33": [0.82, 3.24, -0.5]}, "PBEsol's initial-state changes of the near atoms' lines, with no hole, eV": {"Ga17 2p": -0.91, "In36 3d": -0.85, "In29 3d": -0.2, "In37 3d": -0.65, "O261 1s": -0.86, "O64 1s": -0.87, "O131 1s": -0.38, "O245 1s": -0.76, "O242 1s": -0.54, "O203 1s": -0.18, "O243 1s": -0.82, "O75 1s": -0.51, "O95 1s": -0.49, "In22 3d": -0.62, "O100 1s": -0.32, "In33 3d": -0.49}}], "agreement_of_the_functionals_on_the_changes": {"margin": 0.1, "all methods": {"on_each_atom's_sign": {"agree": 3, "disagree": 0, "too_close_to_tell": 1}, "on_each_pair's_order": {"agree": 5, "disagree": 0, "too_close_to_tell": 1}}, "r²SCAN against HSE06": {"on_each_atom's_sign": {"agree": 4, "disagree": 0}, "on_each_pair's_order": {"agree": 5, "disagree": 0, "too_close_to_tell": 1}, "mean_difference": -0.0075, "mean_absolute_difference_as_percent_of_the_mean_size": 3.6, "mean_absolute_difference_in_changes_between_atoms_as_percent_of_their_mean_size": 4.0}, "PBEsol against HSE06": {"on_each_atom's_sign": {"agree": 3, "disagree": 0, "too_close_to_tell": 1}, "on_each_pair's_order": {"agree": 5, "disagree": 0, "too_close_to_tell": 1}, "mean_difference": 0.0, "mean_absolute_difference_as_percent_of_the_mean_size": 9.0, "mean_absolute_difference_in_changes_between_atoms_as_percent_of_their_mean_size": 9.2}}, "median minutes for one hole on 32 CPUs, with each functional starting from the last one's orbitals": {"PBEsol": 7.6, "r²SCAN": 5.7, "HSE06": 58.1}, "run_times": ["single points of the ground state in VASP, in PBEsol, then r²SCAN, then HSE06, 4 runs (270 to 271 atoms): 4,687 to 9,096 s each on 32 vCPUs (AMD EPYC, Intel Xeon).", "single points with a core hole in VASP, in PBEsol, then r²SCAN, then HSE06, 18 runs (270 to 271 atoms): 3,191 to 10,158 s each on 32 vCPUs (AMD EPYC, Intel Xeon).", "single points with a core hole in VASP, in PBEsol, then r²SCAN, 2 runs (271 atoms): 2,251 to 3,257 s each on 32 vCPUs (AMD EPYC, Intel Xeon)."]}